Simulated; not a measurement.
{"formula": "Li3GaF6", "space_group": "Pna2_1", "property": "elastic stiffness", "method": {"name": "r²SCAN, from the stresses under strains of about 1% with the atoms relaxed, at 0 K", "program": "dft", "known_error": "In our tests of r²SCAN on semiconductors and insulators without moments, the bulk modulus was typically 6% from the measured one (167 crystals), and the shear modulus 4%, mostly too high (57)."}, "notes": ["The constants are the independent ones, in Voigt's notation, with x along a and y in the plane of a and b.", "The first three moduli are a polycrystal's, as Hill's means of Reuss's and Voigt's bounds, and they give the sound speeds and the Debye temperature. The hydrostatic bulk modulus is a single crystal's, in the limit of zero pressure. The minimum conductivity is Cahill's estimate of what vibrations alone would carry in the same solid fully disordered, at high temperature, and isn't the crystal's.", "An elastically stable crystal can still have unstable vibrations.", "The remaining notes are on the crystal's structure and ground state.", "The gap of a halide in r²SCAN is typically 25 to 35% too narrow, by our tests."], "structure": {"cell": {"a": 9.508, "b": 8.342, "c": 4.947}, "sites": [["Li", "4a", 0.1031, 0.0501, 0], ["Li", "4a", 0.1249, 0.6405, 0.4899], ["Li", "4a", 0.1478, 0.4495, 0.9952], ["Ga", "4a", 0.1288, 0.2593, 0.4968], ["F", "4a", 0.0108, 0.4159, 0.6705], ["F", "4a", 0.0231, 0.2556, 0.1734], ["F", "4a", 0.0237, 0.0937, 0.6518], ["F", "4a", 0.2285, 0.4381, 0.3517], ["F", "4a", 0.2399, 0.2664, 0.8118], ["F", "4a", 0.2491, 0.112, 0.3167]], "relaxed_in": "r²SCAN", "starting_structure": "a calculated one from the Materials Cloud three-dimensional crystals database, as copied in the data set Massive Atomic Diversity"}, "values": {"bulk_modulus_GPa": 63.8, "shear_modulus_GPa": 34.6, "young_modulus_GPa": 87.9, "poisson_ratio": 0.27, "elastically_stable": true, "elastic_constants_GPa": {"C11": 91.0, "C12": 41.5, "C13": 33.7, "C22": 116, "C23": 45.8, "C33": 135, "C44": 40.4, "C55": 28.6, "C66": 33.0}, "density_g_per_cm3": 3.46, "hydrostatic_bulk_modulus_GPa": 62.8, "bulk_modulus_bounds_GPa": [62.8, 64.8], "shear_modulus_bounds_GPa": [34.1, 35.1], "universal_anisotropy_index": 0.17, "bulk_over_shear_modulus": 1.84, "young_moduli_along_x_y_z_GPa": [73.6, 89.3, 113], "linear_compressibilities_along_x_y_z_per_TPa": [7.5, 4.33, 4.08], "longitudinal_sound_speed_km_per_s": 5.64, "transverse_sound_speed_km_per_s": 3.16, "mean_sound_speed_km_per_s": 3.52, "debye_temperature_K": 489, "minimum_lattice_thermal_conductivity_W_per_m_K": 1.5}, "ground_state": {"method": "r²SCAN", "program": "dft", "energy_above_hull_meV_per_atom": 0, "magnetic_order": "none"}, "run_times": {"this_property": ["r²SCAN relaxation in a fixed cell for the elastic constants, 7 runs (40 atoms, 54 k-points): from 12 s (1 step) to 42 s (4 steps) on 16 vCPUs (AMD EPYC), summing to 4.0 min."]}}